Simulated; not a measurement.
{"formula": "Zn2Mo3O8", "space_group": "P6_3mc", "property": "relaxed structure and ground state", "method": {"name": "PBE0", "program": "dft", "in_general": "The crystal is relaxed with density functional theory in a plane-wave PAW code, using PBE0, a hybrid functional with a quarter of exact exchange, with spin. DFT starts from a learned potential's guess (PET-MAD or PET-OMat) where that lies near the starting structure, and from the starting structure too where the guess goes far. A few collinear magnetic orders are tried wherever a moment survives, and the relaxation keeps the starting symmetry unless such an order lowers it. All this is at 0 K, for perfectly ordered crystals, without zero-point energy, spin–orbit coupling, a Hubbard U or long-range dispersion forces. Here r²SCAN relaxes each crystal first and searches its magnetic orders. PBE0 then relaxes it again on a coarser k-mesh, and its energy is corrected to the usual mesh by the change that r²SCAN shows between the two. In HSE06, where we tested it, that leaves an error of about 2 meV per atom in an insulator, and up to 20 in a metal. Where both functionals give a crystal no moments and a gap of over 0.15 eV, and r²SCAN shows that the coarser mesh displaces its structure, that is corrected in the same way.", "caveats": ["Here k is in the reciprocal axes of the conventional cell. PBE0 is meant for wide gaps. In our tests, those that it put under 5 eV were 0.5 eV too wide on average, though ZnO's and AgCl's were a little too narrow."]}, "structure": {"cell": {"a": 5.742, "c": 9.967}, "sites": [["Zn", "2b", "1/3", "2/3", 0], ["Zn", "2b", "1/3", "2/3", 0.434], ["Mo", "6c", 0.1449, 0.8551, 0.699], ["O", "2a", 0, 0, 0.0588], ["O", "2b", "1/3", "2/3", 0.8038], ["O", "6c", 0.166, 0.834, 0.314], ["O", "6c", 0.488, 0.512, 0.5851]], "relaxed_in": "PBE0", "starting_structure": "a measured one from the Crystallography Open Database", "before_relaxation": {"space_group": "P6_3mc", "cell": {"a": 5.784, "c": 9.9}, "sites": [["Zn", "2b", "1/3", "2/3", 0], ["Zn", "2b", "1/3", "2/3", 0.4353], ["Mo", "6c", 0.146, 0.854, 0.6986], ["O", "2a", 0, 0, 0.0567], ["O", "2b", "1/3", "2/3", 0.8034], ["O", "6c", 0.1672, 0.8328, 0.3152], ["O", "6c", 0.4884, 0.5116, 0.5823]]}}, "values": {"volume_Å3_per_atom": 10.94, "density_g_per_cm3": 6.38, "formation_energy_eV_per_atom": -1.854, "band_gap_eV": 3.76, "least_direct_gap_eV": 3.76, "magnetic_order": "none"}, "measured": ["Measured at an unlisted temperature: a = 5.784 Å and c = 9.900 Å (Abe et al., Journal of Solid State Chemistry, 2009; COD 1563740). The relaxed volume is 0.8% smaller. In the measured cell, the relaxed fractional coordinates put every atom within 0.03 Å of its measured place."], "notes_on_the_results": {"notes": ["Relaxed Zn₂Mo₃O₈: space group P6_3mc, 26 atoms in the primitive cell, 10.94 Å³ per atom, 6.38 g/cm³", "Neighbours: Zn1 has 4 O (1 at 1.96 and 3 at 1.97 Å) [ZnO₄ tetrahedron, angles 103 to 116°]. Zn2 has 6 O (3 at 2.05 and 3 at 2.15 Å) [ZnO₆ octahedron, angles 76 to 97°]. Mo has 6 O at 1.93 to 2.15 Å and 2 Mo at 2.50 Å [MoO₆ octahedron, uneven bonds, angles 78 to 101°]. O1 has 3 Mo at 2.01 Å. O2 has 1 Zn at 1.96 Å and 3 Mo at 2.15 Å. O3 has 2 Mo at 1.93 Å and 1 Zn at 2.05 Å. O4 has 2 Zn at 1.97 and 2.15 Å and 2 Mo at 2.07 Å. The shortest Zn–Mo distance is 3.24 Å and Zn–Zn 3.38 Å.", "Formation energy: −1.854 eV per atom, from hcp Zn (space group P6_3/mmc), bcc Mo (space group Im-3m) and O₂ molecules.", "Magnetism: no moments.", "r²SCAN had relaxed the crystal to 10.98 Å³ per atom.", "Band gap (PBE0): 3.76 eV, direct, at a point near k = (0.43, 0, 0). The valence bands are as high at a point near k = (0.33, 0.19, 0), to within 0.01 eV. On this structure r²SCAN's gap is 1.99 eV, and direct. Here k is in the reciprocal axes of the conventional cell. PBE0 is meant for wide gaps. In our tests, those that it put under 5 eV were 0.5 eV too wide on average, though ZnO's and AgCl's were a little too narrow."]}, "run_times": {"this_calculation": ["The learned potential PET-MAD, first guess at the structure, which DFT may not use (26 atoms): 13 s on 4 vCPUs (AMD EPYC).", "r²SCAN single point, 4 runs (26 atoms): from 13 s (32 k-points) to 41 s (196 k-points) on 4 vCPUs, summing to 2.0 min.", "r²SCAN relaxation (26 atoms, 48 k-points, 6 steps): 7 s on 16 vCPUs (AMD EPYC).", "PBE0 relaxation (26 atoms, 32 k-points, 7 steps): 2.1 min on 16 vCPUs (Intel Xeon).", "r²SCAN single point with band energies (26 atoms, 48 k-points, bands at 50 k-points): 18 s on 16 vCPUs (Intel Xeon).", "r²SCAN single point with band energies (26 atoms, 48 k-points, bands at 24 k-points): 20 s on 4 vCPUs (AMD EPYC).", "PBE0 single point with band energies (26 atoms, 48 k-points, bands at 2 k-points): 90 s on 16 vCPUs (Intel Xeon).", "Together these used 75 vCPU-minutes."]}}